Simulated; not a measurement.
{"formula": "Sc2Zr4In3", "space_group": "C2/m", "property": "electric field gradients and quadrupole couplings", "method": {"name": "r²SCAN", "program": "dft", "known_error": "In our tests on 74 crystals, none a known magnet or with a U, 83 quadrupole couplings lay typically 10% from the measured ones, but small ones can be far off, and in four salts with nearly degenerate d orbitals Fe's Mössbauer splittings were mostly 1.6 to 3 times too large."}, "notes": ["The gradients are for atoms at rest. Vzz is the tensor's principal value of largest size. A coupling is the size of eQVzz/h, for the isotope's tabulated quadrupole moment Q (Stone, IAEA, INDC(NDS)-0833, 2021). A site's number counts its element's sites in the structure's order.", "Spin–orbit coupling is left out, which can move the gradients at and beside In. In our tests it moved some heavy elements' by next to nothing, and Bi's in Bi₂Se₃ by over half.", "The gradients are those of the magnetic state, whose order, uneven filling of the orbitals or slight distortion can give a site a gradient or an asymmetry that the structure's symmetry forbids. Where it makes a site's atoms differ, the largest is given. An NQR line leaves out the hyperfine field of that order, which would split it."], "caution": "Some of these results are doubtful; see the notes after them.", "structure": {"cell": {"a": 10.636, "b": 4.541, "c": 9.506, "beta": 116.98}, "sites": [["Sc", "4i", 0.321, 0, 0.7639], ["Zr", "4i", 0.0071, 0, 0.3323], ["Zr", "4i", 0.3354, 0, 0.1083], ["In", "2a", 0, 0, 0], ["In", "4i", 0.3457, 0, 0.4404]], "relaxed_in": "r²SCAN", "starting_structure": "a calculated one from the Alexandria database"}, "values": {"sites": {"Sc": {"Vzz_1e21_V_per_m2": -3.08, "asymmetry": 0.18, "isotope": "45Sc", "quadrupole_coupling_size_MHz": 16.4, "highest_NQR_line_MHz": 3.5}, "Zr1": {"Vzz_1e21_V_per_m2": -3.14, "asymmetry": 0.13, "isotope": "91Zr", "quadrupole_coupling_size_MHz": 13.4, "highest_NQR_line_MHz": 3.99}, "Zr2": {"Vzz_1e21_V_per_m2": 0.38, "asymmetry": 0.78, "isotope": "91Zr", "quadrupole_coupling_size_MHz": 1.62, "highest_NQR_line_MHz": 0.443}, "In1": {"Vzz_1e21_V_per_m2": -3.7, "asymmetry": 0.12, "Vzz_axis": "at 19° to its shortest bond (to Zr)", "isotope": "115In", "quadrupole_coupling_size_MHz": 69.1, "highest_NQR_line_MHz": 11.5}, "In2": {"Vzz_1e21_V_per_m2": 9.42, "asymmetry": 0.43, "Vzz_axis": "at 16° to its shortest bond (to In)", "isotope": "115In", "quadrupole_coupling_size_MHz": 176, "highest_NQR_line_MHz": 28.9}}}, "ground_state": {"method": "r²SCAN", "program": "dft", "energy_above_hull_meV_per_atom": 83, "magnetic_order": "antiferromagnetic"}, "notes_on_the_results": {"notes": ["By Löwdin's projections, In1's p orbital along the axis of Vzz holds 0.96 electrons, and the two across it 0.92 each on average; In2's p orbital along the axis of Vzz holds 0.75 electrons, and the two across it 0.91 each on average. These counts move charge from anions to cations, so they compare only between sites with like neighbours, and to about 0.03 electron. In our tests an imbalance of under 0.2 electron followed the gradient poorly.", "At Sc, Zr1 and Zr2, a coarser mesh of k-points may change the gradient by up to a quarter, or by 0.04 × 10²¹ V/m² where it is small.", "The remaining notes are on the crystal's structure and ground state.", "DFT often gives a metal weak moments that the real one lacks, so this one's may not be real."]}, "run_times": {"this_property": ["r²SCAN single point with electric field gradients, 2 runs (18 atoms, spin-polarised): 4.4 min (288 k-points) and 5.1 min (480 k-points) on 16 vCPUs (Intel Xeon).", "r²SCAN single point (18 atoms, 256 k-points, spin-polarised): 3.0 min on 16 vCPUs (AMD EPYC).", "Together these used 3.3 vCPU-hours."]}}